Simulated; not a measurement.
{"formula": "AgGaTe2", "space_group": "I-42d", "property": "sound speeds, the Debye temperature, and rough estimates of the thermal conductivity", "method": {"name": "Christoffel's equation for sound, starting from the crystal as relaxed in optB88-vdW", "program": "VASP 6.6.1", "run_in": "optB88-vdW", "by_quantity": ["Debye temperature, longitudinal speed of sound, transverse speed of sound: optB88-vdW, from the elastic constants"], "in_general": "The elastic constants, from strained cells in the ground state's own method, give the speeds and the Debye temperature. Cahill's model gives the conductivity of a glass, and Slack's formula a rough one for the crystal, with no scattering calculated and the anharmonicity guessed from Poisson's ratio. In our test on 51 measured crystals, with r²SCAN's elastic constants, Slack's was typically off by a factor of 2.6, either way. The ground state's own program gives the stresses. Our own scripts fit the elastic constants to them, and apply the published formulas."}, "structure": {"cell": {"a": 6.402, "c": 12.272}, "sites": [["Ag", "4a", 0, 0, 0], ["Ga", "4b", 0, 0, 0.5], ["Te", "8d", 0.2655, 0.25, 0.125]], "relaxed_in": "optB88-vdW", "starting_structure": "a measured one from the Crystallography Open Database"}, "values": {"longitudinal_sound_speed_of_a_polycrystal_in_km/s": 3.31, "shear_sound_speed_of_a_polycrystal_in_km/s": 1.63, "Debye_mean_of_the_sound_speeds_in_km/s": 1.82, "highest_sound_speed_in_any_direction_in_km/s": 3.52, "lowest_sound_speed_in_any_direction_in_km/s": 1.26, "acoustic_impedance_of_a_polycrystal_in_MRayl": 18.9, "Debye_temperature_from_the_elastic_constants_in_K": 171, "least_lattice_thermal_conductivity_at_300_K_by_Cahill's_model_in_W/(m_K)": 0.36, "lattice_thermal_conductivity_at_300_K_by_Slack's_formula_in_W/(m_K)": null}, "notes_on_the_results": {"notes": ["Sound, from the elastic constants by VASP's optB88-vdW: in a polycrystal 3.31 km/s lengthwise and 1.63 in shear, from a bulk modulus of 42.5 GPa, a shear modulus of 15.2 GPa and a density of 5.71 g/cm³. Its acoustic impedance is 18.9 MRayl.", "The three waves' speeds in km/s are 3.15, 1.93 and 1.91 along a; 3.02, 1.91 and 1.91 along c. Over all directions they range from 1.26 to 3.52.", "Debye temperature: 171 K, from a mean speed of 1.82 km/s, which is over the single crystal's directions and weights the slowest waves most.", "Cahill's model gives 0.36 W/(m K) at 300 K for the conductivity that its lattice would have as a glass, which is roughly the least that it could have.", "In optB88-vdW it is a metal, whose electrons carry and scatter heat, so Slack's estimate is left out."]}, "run_times": {"this_calculation": ["The learned potential PET-OMat, finite-difference Hessian to precondition DFT's relaxation, 4 runs (8 atoms): 12 to 13 s each on 4 vCPUs (AMD EPYC), summing to 51 s.", "VASP, optB88-vdW relaxation in a fixed cell for the elastic constants, 4 runs (8 atoms, 11×11×11 k-mesh, 3 steps): 16 to 44 min each on 16 vCPUs, summing to 1.8 h.", "Together these used 29 vCPU-hours."]}}